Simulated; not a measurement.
{"formula": "MnCoPt3", "space_group": "Cmcm", "property": "orbital make-up of the electronic states", "method": {"name": "r²SCAN, with Löwdin's projections of the states", "program": "our DFT code", "known_error": "In our tests on 61 crystals, our DFT code and VASP agreed within 0.05 eV on a centre and 1 point on a share nine times in ten, but another choice of orbitals often changes a share by 10 to 60% of itself, and typically moves a centre by 0.1 eV, or by 0.3 for an early metal's d and 0.7 for a metal's p."}, "notes": ["Our DFT code projects the states on free atoms' orbitals, made orthogonal by Löwdin's method, and our own script averages over energy, so counts and shares are approximate.", "A shell's centre is the mean energy of the middle 80% of its filled states, over all its element's atoms, and its marks are the means around their 10% and 90% points. Its count includes its share of the bonds, so a formally empty shell has one too.", "Energies are from the Fermi level, and states are counted down to −12 eV. A shell may have gaps between its marks, so its centre is a mean and needn't be a level. Weight in a distant band can pull a mark far out, and the centre too.", "Densities of states are of both spins, and are converged to about 5%, except beside narrow peaks and in dips. Those at the Fermi level are averaged over about 0.1 eV, so beside a steep edge they take in its tail.", "The rest of the states lies in shells that aren't named, such as most elements' outer s, or in no orbital, as between the atoms. Most metals' empty p shells aren't projected on, so their neighbours' counts and shares take in part of that weight.", "These states are calculated without spin–orbit coupling, which would split Pt 5d.", "The remaining notes are on the crystal's structure and ground state.", "r²SCAN puts the magnetic metals Cr, Fe and Co too low in energy beside many of their compounds, so one that has been made can seem unstable, most of all where that element is among its competing phases.", "r²SCAN can give a metal moments that are too large, or that the real one lacks, and can choose the wrong order."], "structure": {"cell": {"a": 3.882, "b": 19.014, "c": 3.879}, "sites": [["Mn", "4c", 0, 0.1515, 0.25], ["Co", "4c", 0, 0.3482, 0.25], ["Pt", "4c", 0, 0.5549, 0.25], ["Pt", "4c", 0, 0.7502, 0.25], ["Pt", "4c", 0, 0.9444, 0.25]], "relaxed_in": "r²SCAN", "starting_structure": "a calculated one from the Alexandria database"}, "values": {"filled_shells": {"Mn 3d": {"electrons_per_atom": 5.5, "centre_eV": -2.83, "lower_mark_eV": -5.2, "upper_mark_eV": -1.0}, "Co 3d": {"electrons_per_atom": 7.6, "centre_eV": -2.57, "lower_mark_eV": -5.0, "upper_mark_eV": -0.7}, "Pt 5d": {"electrons_per_atom": 9.0, "centre_eV": -3.48, "lower_mark_eV": -5.9, "upper_mark_eV": -1.0}}, "states_at_the_fermi_level_per_eV_per_atom": 0.54, "mean_states_per_eV_per_atom_in_ranges_from_the_fermi_level": {"−1.5 to 0 eV": 1.16, "−0.3 to 0 eV": 0.5, "0 to 0.3 eV": 0.51, "0 to 1.5 eV": 0.55}, "shares_at_the_fermi_level_percent": {"Pt 5d": 39, "Co 3d": 23, "Mn 3d": 10, "the rest": 28}, "states_at_the_fermi_level_per_eV_per_atom_of_its_element": {"Mn 3d": 0.28, "Co 3d": 0.61, "Pt 5d": 0.35}}, "ground_state": {"method": "r²SCAN", "program": "our DFT code", "energy_above_hull_meV_per_atom": 32, "magnetic_order": "antiferromagnetic"}, "notes_on_the_results": {"notes": ["Within 1.5 eV of the Fermi level the density of states, per eV and atom and averaged over about 0.1 eV, is highest (1.58) at −0.70 eV. Within 1.5 eV of the Fermi level it is lowest (0.31) at the upper end of that range."]}, "run_times": {"this_property": ["Our DFT code, r²SCAN single point with density of states (10 atoms, 9×9×9 k-mesh, 17×17×17 k-mesh for the density of states, spin-polarised): 3.2 min on 16 vCPUs (AMD EPYC)."]}}